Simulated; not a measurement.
{"formula": "LiNO3·3H2O", "space_group": "Cmcm", "property": "lattice thermal conductivity", "of": {"temperature_K": 300}, "method": {"name": "harmonic phonons by finite displacements in r²SCAN+rVV10", "program": "Our DFT code for the forces and phonopy 4.13 for the interpolation, with our own scripts for the force constants and sums", "known_error": "In our tests of r²SCAN, 11 of 136 crystals with a measured structure had an imaginary mode, and in 7 crystals whose lowest mode was at 20i to 73i cm⁻¹, VASP's lay within 9 cm⁻¹ of it."}, "notes": ["The remaining notes are on the crystal's structure and ground state.", "The gap in r²SCAN+rVV10 is typically 20 to 30% too narrow, by our tests."], "caution": "Some of these results are doubtful; see the notes after them.", "structure": {"cell": {"a": 6.492, "b": 12.566, "c": 5.933}, "sites": [["Li", "4a", 0, 0, 0], ["N", "4c", 0, 0.2161, 0.25], ["H", "8f", 0, 0.3056, 0.6195], ["H", "8g", 0.186, 0.5408, 0.25], ["H", "8g", 0.2041, 0.4171, 0.25], ["O", "4c", 0, 0.3168, 0.25], ["O", "4c", 0, 0.6476, 0.25], ["O", "8f", 0, 0.1684, 0.066], ["O", "8g", 0.2152, 0.982, 0.25]], "relaxed_in": "r²SCAN+rVV10", "starting_structure": "a measured one from the Crystallography Open Database"}, "values": {"conductivity_W_per_m_K": null}, "ground_state": {"method": "r²SCAN+rVV10", "program": "our DFT code", "energy_above_hull_meV_per_atom": 1, "magnetic_order": "none"}, "notes_on_the_results": {"notes": ["No conductivity was calculated, since the Boltzmann equation needs every phonon to be real.", "There are imaginary modes at 4 of the 6 wavevectors that were calculated. The lowest calculated mode is 157i cm⁻¹ at Γ. It has 63% of its kinetic energy on O and 34% on H. H moves furthest. So the crystal would distort at 0 K, unless zero-point motion prevents it. Heat can make such a structure stable, which harmonic phonons can't show.", "The remaining notes are on the crystal's structure and ground state.", "Its volume ends 7% smaller than in the measured structure from which it began. The calculation leaves out thermal and zero-point expansion."]}, "run_times": {"this_property": ["Our DFT code, r²SCAN+rVV10 single point (28 atoms, 48 k-points): 13 s on 4 vCPUs (AMD EPYC).", "Our DFT code, r²SCAN+rVV10 single point, 119 runs: from 5 s (28 atoms, 48 k-points) to 14 s (56 atoms, 24 k-points) on 16 vCPUs (AMD EPYC), summing to 19 min.", "Our DFT code, r²SCAN DFPT permittivity and Born charges with their ground state (28 atoms, 48 k-points, further k-points of its own for the field's response): 7 s on 16 vCPUs (AMD EPYC).", "phonopy, phonon spectrum and thermal properties from given force constants (28 atoms): 12 s on 4 vCPUs (AMD EPYC).", "phonopy, phonon density of states from given force constants (28 atoms): 4 s on 4 vCPUs (AMD EPYC).", "Together these used 5.2 vCPU-hours."]}}